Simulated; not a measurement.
{"formula": "BaBiSbO6", "space_group": "P-31c", "property": "point defect", "of": {"defect": "interstitial H"}, "method": {"name": "HSE06 supercell at one k-point, with the atoms held where r²SCAN left them after a search in PBEsol, and corrected for its size", "program": "VASP 6.6.1, with our DFT code for the band gap and the permittivities, and pydefect 0.10.1 for the correction"}, "notes": ["Charges from +1 to −1 were calculated, in a supercell of 54 atoms whose images lie 9.5 Å apart. There, at one mean-value k-point, away from Γ, VASP relaxed ten defect structures with PBEsol, and then, with r²SCAN, the best at each charge that the defect held. A relaxation stops, often at its first step in the second functional, once it is predicted to gain under 4 meV more in the first or 8 meV in the second, and that gain is counted. One that runs out of steps may have up to 50 meV left. The size correction (after Kumagai and Oba) uses a static permittivity of 8.1 to 11.6 by axis.", "Only its likeliest places were calculated, so a lower one may have been missed. Only the nearest neighbours are listed, so longer bonds may be left out.", "The remaining notes are on the crystal's structure and ground state.", "The gap in r²SCAN is typically 20 to 30% too narrow, by our tests."], "caution": "Some of these results are doubtful; see the notes after them.", "values": {"host_band_gap_eV": 3.36, "stable_charges": [1, 0, -1], "further_charges_may_be_stable": true, "transition_levels": [{"charges": "+1/0", "above_valence_band_eV": 2.73, "below_conduction_band_eV": 0.62}, {"charges": "0/-1", "above_valence_band_eV": 2.87, "below_conduction_band_eV": 0.49}]}, "structure": {"cell": {"a": 5.469, "c": 11.574}, "sites": [["Ba", "2b", 0, 0, 0], ["Bi", "2c", "1/3", "2/3", 0.25], ["Sb", "2d", "2/3", "1/3", 0.25], ["O", "12i", 0.0149, 0.39, 0.6507]], "relaxed_in": "r²SCAN", "starting_structure": "a calculated one from the Alexandria database"}, "ground_state": {"method": "r²SCAN", "program": "our DFT code", "energy_above_hull_meV_per_atom": 3, "magnetic_order": "none"}, "notes_on_the_results": {"notes": ["VASP then ran HSE06 on three of the defect's structures and on the perfect cell, with the atoms held. Those are the states that were stable in r²SCAN or might become so, and the hybrid hasn't tested any other charge. The valence-band top is the perfect cell's highest level, moved by r²SCAN's step from its k-point to the true top, and the gap of 3.4 eV is HSE06's by our DFT code. These values leave out spin–orbit coupling, which widens the ground state's gap by 0.03 eV.", "As the Fermi level rises through the gap, the defect's charge goes from +1 to 0, then −1. (+1/0) lies 2.73 eV above the valence-band top and 0.62 eV below the conduction-band bottom. (0/−1) lies 2.87 eV above the valence-band top and 0.49 eV below the conduction-band bottom.", "Counting from the valence-band top, the study from r²SCAN's energies, in the same gap, has (+1/0) at 2.22 eV. That study's energy at a charge of 0 isn't plain r²SCAN's, whose self-interaction tends to spread a carrier. The trapped electron's energy is taken from its orbital, as calculated in the same structure without that carrier. Not all of that study's levels are settled.", "At a charge of +1, it has 1 O at 0.99 Å. At a charge of 0, with one unpaired electron and 90% of the atoms' spin on five O and one Bi, it has 1 O at 0.97 Å. At a charge of −1, it has 1 O at 0.98 Å.", "With self-interaction taken out, the study in r²SCAN traps an electron 1.14 eV from the conduction-band bottom, at a charge of 0. Methods can differ by half an eV or more on such a carrier, even on one structure.", "No starting structure put a second electron into the first one's distortion, so a state with two may lie lower than any here, which would deepen its level or add one.", "The charge 0 is stable by only 0.07 eV, which is within this method's error, so it may not be stable at all. In the study in r²SCAN, the last electron at a charge of −1 is bound hardly more deeply, if at all, than one that traps itself in the perfect crystal, which gains 0.37 eV with its self-interaction avoided. So it may belong or pass to the host, and that charge may not be stable. In such a compound of Bi, HSE06's gap may be too wide as well as too narrow, and the levels' depths err with it."], "on_the_method": {"known_error": "This sort of defect wasn't checked systematically, but donors' levels deeper than 0.1 eV were 0.3 eV from measured ones on average, and anion vacancies' 0.5 eV."}}, "run_times": {"this_property": ["Our DFT code, r²SCAN single point (18 atoms, 48 k-points): 9 s on 4 vCPUs (AMD EPYC).", "Our DFT code, HSE06 single point with band energies (18 atoms, 48 k-points, bands at 1 k-point): 61 s on 16 vCPUs (AMD EPYC).", "Our DFT code, r²SCAN single point with band energies (18 atoms, 75 k-points, bands at 4 k-points): 12 s on 4 vCPUs (AMD EPYC).", "Our DFT code, r²SCAN DFPT Γ-point phonons, permittivity and Born charges with their ground state (18 atoms, 75 k-points, further k-points of its own for the field's response): 55 s on 16 vCPUs (AMD EPYC).", "pydefect, finite-size charge corrections, 16 runs: 2 to 3 s each on 4 vCPUs, summing to 40 s.", "Its runs, timed or not, include those on the perfect crystal, and the semilocal search for the defect's structures."]}}